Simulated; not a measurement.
{"formula": "SnICl", "space_group": "Pnma", "property": "electric field gradients and quadrupole couplings", "method": {"name": "r²SCAN+rVV10", "program": "dft", "known_error": "In our tests on 74 crystals, 83 quadrupole couplings of various elements lay typically 10% from the measured ones, and within 25% four times in five, though small ones can be far off."}, "notes": ["The gradients are for atoms at rest. Vzz is the tensor's principal value of largest size. A coupling is the size of eQVzz/h, for the isotope's tabulated quadrupole moment Q (Stone, IAEA, INDC(NDS)-0833, 2021).", "Spin–orbit coupling is left out, which can move the gradients at and beside Sn and I. In our tests it moved some heavy elements' by next to nothing, and Bi's in Bi₂Se₃ by over half.", "The remaining notes are on the crystal's structure and ground state.", "The gap of a halide in r²SCAN+rVV10 is typically 25 to 35% too narrow, by our tests.", "With spin–orbit coupling a gap in r²SCAN+rVV10 is usually too narrow, so it needn't be nearer the real one than the gap without."], "structure": {"cell": {"a": 8.525, "b": 4.384, "c": 10.139}, "sites": [["Sn", "4c", 0.1422, 0.25, 0.1489], ["I", "4c", 0.4901, 0.25, 0.83], ["Cl", "4c", 0.357, 0.25, 0.4466]], "relaxed_in": "r²SCAN+rVV10", "starting_structure": "a calculated one from the Materials Project"}, "values": {"sites": {"Sn": {"Vzz_1e21_V_per_m2": -7.29, "asymmetry": 0.64}, "I": {"Vzz_1e21_V_per_m2": -31.2, "asymmetry": 0.17, "isotope": "127I", "quadrupole_coupling_size_MHz": 518, "highest_NQR_line_MHz": 155}, "Cl": {"Vzz_1e21_V_per_m2": 7.22, "asymmetry": 0.03, "Vzz_axis": "at 12° to its shortest bond (to Sn)", "isotope": "35Cl", "quadrupole_coupling_size_MHz": 14.3, "highest_NQR_line_MHz": 7.13}}}, "ground_state": {"method": "r²SCAN+rVV10", "program": "dft", "energy_above_hull_meV_per_atom": 0, "magnetic_order": "none"}, "notes_on_the_results": {"notes": ["Among the atoms of Cl, Vzz lies along 2 different directions.", "By Löwdin's projections, Cl's p orbital along the axis of Vzz holds 1.71 electrons, and the two across it 1.86 each on average. These counts move charge from anions to cations, so they compare only between sites with like neighbours, and to about 0.03 electron. In our tests an imbalance of under 0.2 electron followed the gradient poorly."]}, "run_times": {"this_property": ["r²SCAN+rVV10 single point with electric field gradients (12 atoms, 108 k-points): 20 s on 4 vCPUs (AMD EPYC).", "r²SCAN+rVV10 single point (12 atoms, 108 k-points): 30 s on 4 vCPUs (AMD EPYC).", "Together these used 3.3 vCPU-minutes."]}}